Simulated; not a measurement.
{"formula": "BiNi9TeS8", "space_group": "P4/mmm", "property": "relaxed structure and formation energy", "method": {"name": "r²SCAN", "program": "dft", "known_error": "On magnetic metals in our tests, it missed measured formation enthalpies by 0.08 eV per atom and volumes by 2% on average. Its competing phases and elements may have used any of our builds. Put on one zero, their energies agreed within 0.13 meV per atom in nine of ten, but about one magnetic run in fifty ended in another state."}, "notes": ["A learned potential took the relaxation's first steps, and DFT finished it. No distortion of lower symmetry was looked for, except any that an order of spins or orbitals brings, so the crystal may be unstable against one.", "The values with spin–orbit coupling rest on a further run, with no atom moved and the spins started along c. All the others leave it out.", "The hull is built from a list of measured and predicted phases of these elements, in the same method. Most of those were relaxed by a learned potential and then loosely by DFT, which in a few left the potential's cell as it was.", "In our tests the cohesive energies of 22 transition metals missed by 0.4 eV per atom on average, and a compound carries its elements' errors in proportion.", "Without spin–orbit coupling, which lowers free atoms of Tl, Pb, Bi and Po, the cohesive energy is too high.", "The states at the Fermi level are averaged over about 0.1 eV.", "A label such as Ni1 counts that element's sites, in the structure's order.", "Our list of phases has no other structure of this formula, so none was compared."], "caution": "Some of these results are doubtful; see the notes after them.", "structure": {"cell": {"a": 7.277, "c": 5.411}, "sites": [["Bi", "1a", 0, 0, 0], ["Ni", "1b", 0, 0, 0.5], ["Ni", "8t", 0.1779, 0.5, 0.2506], ["Te", "1d", 0.5, 0.5, 0.5], ["S", "4j", 0.2711, 0.2711, 0], ["S", "4m", 0.3136, 0, 0.5]], "relaxed_in": "r²SCAN", "before_relaxation": {"source": "a calculated one from the Materials Project", "space_group": "P4/mmm", "cell": {"a": 7.317, "c": 5.356}, "sites": [["Bi", "1a", 0, 0, 0], ["Ni", "1b", 0, 0, 0.5], ["Ni", "8t", 0.1807, 0.5, 0.2487], ["Te", "1d", 0.5, 0.5, 0.5], ["S", "4j", 0.2715, 0.2715, 0], ["S", "4m", 0.3151, 0, 0.5]]}}, "values": {"formation_energy_eV_per_atom": -0.403, "energy_above_hull_meV_per_atom": 42, "cohesive_energy_eV_per_atom": 4.09, "band_gap_eV": 0.0, "states_at_fermi_level_per_eV_per_atom": 0.48, "unenhanced_sommerfeld_coefficient_mJ_per_K2_per_mol_of_atoms": 1.14, "density_g_per_cm3": 6.5, "volume_Å3_per_atom": 15.08, "magnetic_order": "antiferromagnetic", "kind_of_order_is_decided_in_this_method": false, "net_moment_μB_per_formula_unit": 0.0, "formation_energy_with_spin_orbit_eV_per_atom": -0.394, "band_gap_with_spin_orbit_eV": 0.0, "states_at_fermi_level_with_spin_orbit_per_eV_per_atom": 0.49, "dimensions_of_bonding": 3, "is_polar": false, "nearest_neighbours_Å": {"Ni–S": 2.25, "Ni–Te": 2.7, "Bi–Ni": 2.71}, "neighbours": {"Bi": "2 Ni at 2.71 Å and 4 S at 2.79 Å", "Ni1": "4 S at 2.28 Å and 2 Bi at 2.71 Å [NiS₄ square]", "Ni2": "4 S (2 at 2.25 and 2 at 2.31 Å), 3 Ni (1 at 2.59, 1 at 2.70 and 1 at 2.71 Å) and 1 Te at 2.70 Å", "Te": "8 Ni at 2.70 Å", "S1": "4 Ni at 2.25 Å and 1 Bi at 2.79 Å", "S2": "5 Ni (1 at 2.28 and 4 at 2.31 Å)"}, "lowest_mixture_of_other_formulas": [{"formula": "NiS", "space_group": "P6_3/mmc", "share_of_atoms": 0.632, "formation_energy_eV_per_atom": -0.486}, {"formula": "Ni3S2", "space_group": "R32", "share_of_atoms": 0.219, "formation_energy_eV_per_atom": -0.432, "structure_is_from": "the Materials Project"}, {"formula": "Bi2Te3", "space_group": "R-3m", "share_of_atoms": 0.088, "formation_energy_eV_per_atom": -0.271, "structure_is_from": "the Materials Project"}, {"formula": "Ni3Bi2S2", "space_group": "C2/m", "share_of_atoms": 0.061, "formation_energy_eV_per_atom": -0.318, "structure_is_from": "the Materials Project"}], "energy_above_that_mixture_meV_per_atom": 42}, "measured": ["Measured on Ni9BiTeS8 (tellurohauchecornite, P4/mmm): density 6.5 g/cm³ (calculated from X-ray cell).", "Measured on Ni9BiTeS8 (tellurohauchecornite, P4/mmm): density 6.5 g/cm³."], "notes_on_the_results": {"notes": ["Through its 4 S, Bi shares corners with 16 Ni. Through its 4 S, Ni1 shares corners with 16 Ni (Ni–S–Ni 126°). Through its 1 Te and 4 S, Ni2 shares a face with 1 Ni, edges with 5 Ni, and corners with 2 Bi and 8 Ni (Ni–S/Te–Ni 104 to 180°).", "The formation energy is relative to rhombohedral Bi, ferromagnetic fcc Ni, trigonal Te and orthorhombic S₈.", "The relaxed crystal is itself among the listed phases, one from the Materials Project, and the Materials Project or the COD lists a sample in its space group.", "The magnetic order is undecided, since the lowest states are too close to rank with confidence. DFT often gives a metal weak moments that the real one lacks, so this one's may not be real."]}, "run_times": {"relaxation_and_ground_state": ["r²SCAN single point, 6 runs (19 atoms): from 24 s (160 k-points, light settings) to 48 s (48 k-points, spin-polarised) on 4 vCPUs, summing to 3.3 min.", "r²SCAN single point, 30 runs (spin-polarised): from 13 s (19 atoms, 160 k-points, light settings) to 74 s (38 atoms, 100 k-points, light settings) on 16 vCPUs (AMD EPYC), summing to 19 min.", "r²SCAN relaxation, 5 runs (19 atoms, 175 k-points, spin-polarised): from 23 s (5 steps) to 41 s (7 steps) on 16 vCPUs (AMD EPYC), summing to 2.6 min.", "r²SCAN single point, 11 runs (19 atoms, 160 k-points, spin-polarised, light settings): 96 s to 5.5 min each on 16 vCPUs (AMD EPYC), summing to 31 min.", "r²SCAN single point with band energies (19 atoms, 300 k-points, bands at 90 k-points, spin-polarised): 63 s on 16 vCPUs (AMD EPYC).", "r²SCAN single point with density of states (19 atoms, 64 k-points, 512-point k-mesh for the density of states, spin-polarised): 33 s on 16 vCPUs (AMD EPYC).", "r²SCAN+SOC single point with density of states (19 atoms, 64 k-points, 512-point k-mesh for the density of states): 5.3 min on 16 vCPUs (AMD EPYC).", "Together these used 16 vCPU-hours."]}}